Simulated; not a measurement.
{"material": "amorphous Zn₃₁Al₃₀In₂₆Ga₁₃ oxide", "nominal_atomic_percent": {"Al": 12.79, "Ga": 5.54, "In": 11.09, "O": 57.36, "Zn": 13.22}, "how_its_cells_were_made": "The learned potential PET-MAD-S 1.6 cooled 6 melts of about 100 atoms (starting temperature 3100 to 4000 K) at 69 to 250 K/ps, with its pressure corrected to DFT's, to 45% of their starting temperature, and then to 300 K in a few ps. VASP, in r²SCAN+rVV10 without spin, then relaxed each glass's atoms and volume at 0 K. Springs kept the hot anions from pairing. So fast a quench leaves more disorder than a real glass has, and the composition may really crystallise or unmix.", "cell": "Number 4 of 6. One cell's values scatter about the glass's.", "atoms_in_the_cell": {"Al": 12, "Ga": 5, "In": 11, "O": 55, "Zn": 13}, "structure": {"method": "A learned potential's quench, last relaxed in r²SCAN+rVV10 by our DFT code.", "cubic_cell_side_angstrom": 10.455, "positions_angstrom": {"Al": [[7.21, 8.55, 9.65], [7.83, 5.14, 5.17], [5.39, 2.01, 1.31], [0.97, 1.04, 0.99], [3.74, 0.29, 6.47], [1.58, 8.58, 9.53], [4.11, 2.53, 4.14], [5.96, 10.42, 3.26], [2.07, 4.91, 4.25], [4.53, 6.9, 0.01], [8.51, 10.04, 4.96], [9.75, 8.73, 1.18]], "Ga": [[10.26, 4.92, 6.59], [10.11, 4.16, 1.86], [4.68, 5.24, 2.3], [6.96, 0.14, 7.3], [7.3, 4.08, 0.87]], "In": [[0.28, 7.34, 4.16], [7.49, 7.26, 2.38], [8.13, 1.03, 0.55], [4.59, 8.11, 7.85], [3.08, 9.39, 1.78], [2.26, 5.95, 7.47], [9.33, 7.9, 7.13], [9.4, 6.07, 9.9], [1.02, 1.63, 3.85], [3.38, 7.93, 4.48], [2.65, 3.71, 10.36]], "O": [[7.62, 10.11, 9.01], [7.99, 7.25, 8.69], [5.34, 3.7, 4.6], [0.27, 9.23, 8.25], [6.5, 1.94, 7.42], [8.56, 5.5, 1.46], [4.82, 7.25, 5.92], [0.77, 5.34, 3.01], [8.08, 8.4, 0.67], [7.58, 8.89, 6.34], [2.78, 9.57, 5.61], [9.12, 1.85, 9.38], [3.84, 1.82, 5.7], [6.48, 0.48, 1.62], [8.38, 3.48, 4.92], [0.86, 1.51, 5.91], [6.88, 0.86, 4.59], [6.77, 5.14, 6.56], [0.11, 6.23, 7.94], [5.49, 8.35, 9.76], [1.92, 6.59, 5.38], [1.35, 4.26, 5.83], [5.18, 9.95, 7.09], [7.25, 9.06, 3.7], [2.64, 0.73, 7.75], [0.34, 7.69, 0.14], [6.63, 2.46, 10.45], [4.75, 1.43, 2.95], [0.39, 4.66, 0.13], [9.52, 7.91, 2.68], [8.5, 2.96, 1.83], [5.7, 3.81, 1.85], [2.55, 7.88, 8.17], [8.74, 0.53, 6.62], [1.38, 2.09, 10.02], [9.48, 0.75, 3.95], [4.63, 9.14, 3.18], [2.44, 4.06, 8.28], [1.95, 7.94, 2.9], [0.55, 2.54, 2.01], [5.63, 6.59, 1.41], [4.7, 6.11, 8.82], [2.59, 3.27, 3.74], [9.55, 3.57, 7.53], [3.36, 5.35, 0.91], [10.09, 8.92, 5.42], [3.94, 2.08, 0.31], [3.02, 7.8, 0.32], [1.89, 0.45, 2.42], [1.98, 10.07, 10.45], [3.71, 5.74, 3.77], [7.72, 4.67, 9.55], [6.88, 6.18, 4.09], [9.31, 6.11, 5.52], [9.94, 10.45, 0.91]], "Zn": [[0.04, 3.19, 9.18], [6.49, 7.91, 5.11], [7.54, 2.89, 8.66], [5.16, 5.41, 5.34], [1.07, 10.03, 6.47], [2.26, 2.62, 6.84], [9.47, 2.22, 6.09], [9.56, 0.26, 8.47], [6.43, 2.57, 5.67], [6.54, 5.66, 8.35], [1.78, 6.54, 1.47], [8.16, 2.08, 3.5], [3.07, 0.98, 9.5]]}}, "density": {"method": "The volume that VASP's r²SCAN+rVV10 gave after the learned potential's quench.", "known_error": "It was 4% from the measured density (root mean square) in 45 oxide glasses and dense films.", "g_per_cm3": 5.33}, "thermal_conductivity": {"method": "Calculated by the harmonic theory of Allen and Feldman, in r²SCAN+rVV10 without spin, by our plane-wave PAW DFT code. That relaxed the cell's atoms again at its volume, to 0.003 eV/Å, and found its force constants by perturbation theory, at 500 eV and Γ. They were interpolated to 4×4×4 wavevectors, with the long-ranged forces of the Born charges. A mode's diffusivity sums its couplings to the others by the heat flux, and we gave that sum's delta function a Gaussian's standard deviation of 1.2 meV, which is four spacings of the lower half of the modes. The modes have Bose–Einstein statistics, and the structure is frozen at every temperature. Anharmonicity, the long free paths of sound waves, any electrons' heat and a film's interfaces are left out.", "known_error": "It usually reads low, and it failed its check on films. For about 55 bulk oxide glasses at room temperature, it gave a median 0.8 of the measured value, and 0.65 to 1.1 for eight in ten. About a quarter of those were measured as diffusivities, which we multiplied by our own heat capacities. For 19 oxide and nitride films the median was 0.8 too, but that range was 0.5 to 1.6, and it predicted the changes between one laboratory's films no better than assuming none. In–Zn and In–Ga–Zn oxides read 0.45 to 0.75, and no oxide of Hf or Zr could be checked. Other temperatures are nearly unchecked, and the cold values can be much lower still, as Si₃N₄'s was at 100 K.", "cautions": ["Some of these results are doubtful; see the notes after them."], "at_300_k_w_per_m_k": 0.801, "along_x_y_and_z_at_300_k_w_per_m_k": [0.807, 0.806, 0.791], "by_temperature_w_per_m_k": {"100 K": 0.414, "150 K": 0.564, "200 K": 0.672, "250 K": 0.748, "300 K": 0.801, "400 K": 0.868, "500 K": 0.905, "600 K": 0.926}, "notes_on_the_results": {"cautions": ["In this cell, the Bragg reflections are near or over our limit for a glass, so there may be some crystalline order."]}}, "dielectric_response": {"method": "Perturbation theory in r²SCAN+rVV10 by our DFT code, on a shifted 2×2×2 mesh, with the ions' part from the harmonic modes at Γ. One soft mode can dominate that part in a cell.", "known_error": "These weren't themselves checked against measurements. In 356 oxide cells both constants were a median 2% above those of a method in VASP, whose static constant erred by about 25% against measured oxides. That one was 1.6 to 1.8 times too high for five of nine films with much La or Zr, and only 0.4 to 0.6 of the four highest measured constants, those of Nb₂O₅, SrTa₂O₆, LaLuO₃ and a bismuth borate.", "electronic_dielectric_constant": 3.75, "static_dielectric_constant": 12.4, "mean_born_charges_e": {"Al": 2.82, "Ga": 2.88, "In": 3.2, "O": -2.01, "Zn": 2.07}}, "notes_on_the_results": {"remarks": ["1 of the 6 melts showed Bragg peaks at first, and ended amorphous only when cooled again, faster."]}, "run_times": ["r²SCAN+rVV10 relaxation, perturbation theory with a field and Allen–Feldman sums in our DFT code (96 atoms): 467 s on 16 vCPUs (AMD EPYC)."]}